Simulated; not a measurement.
{"formula": "La2O2Te", "space_group": "I4/mmm", "property": "a U for most anions' p and metals' d shells, and the gap", "method": {"name": "ACBN0, starting from the crystal as relaxed in r²SCAN", "program": "Octopus 16.4; Quantum ESPRESSO 7.5", "run_in": "PBEsol+U by ACBN0", "as_run": ["Octopus calculated a U, less its J, for each shell below, from its own orbitals and occupations by ACBN0, self-consistently in PBEsol, without spin or spin–orbit coupling and with no atom moved."], "by_quantity": ["band gap: PBEsol with ACBN0's U's"], "in_general": "ACBN0 gives most anions' p shells and most metals' filled or filling d shells a U, from their Hartree–Fock energy, self-consistently in PBEsol without spin–orbit coupling. Its orbitals aren't orthogonalised, which can change gaps by 1 eV. A magnet starts from its ground state's order, and its orbitals' states aren't searched. On 67 crystals, four magnetic, our tests missed measured gaps by 0.5 eV on average, and by up to 2.4. Octopus calculates the U's and the bands, and Quantum ESPRESSO checks the gap with the same U's. Our own scripts read the gaps from them."}, "notes": ["Octopus calculated a U, less its J, for each shell below, from its own orbitals and occupations by ACBN0, self-consistently in PBEsol, without spin or spin–orbit coupling and with no atom moved.", "The band edges were sought on the k-mesh, and at the ground state's own edges and nearest valleys."], "values": {"band_gap_by_ACBN0_in_eV": 2.45, "mean_U_of_the_most_electronegative_anion's_p_shell_by_ACBN0_in_eV": 5.6}, "structure": {"cell": {"a": 4.131, "c": 13.159}, "sites": [["La", "4e", 0, 0, 0.3409], ["O", "4d", 0, 0.5, 0.25], ["Te", "2a", 0, 0, 0]], "relaxed_in": "r²SCAN", "starting_structure": "a measured one from the Crystallography Open Database"}, "notes_on_the_results": {"notes": ["Hubbard U: O 2p 5.55 and Te 5p 2.51 eV. No other shell gets one. A state counts towards a U by its share on that shell, so the U is smaller, often by half, where the shell's band mixes with another.", "Band gap: those U's give 2.45 eV (Quantum ESPRESSO, which checks it, gives 2.50 eV). It is indirect, and the least direct one is 2.60 eV. In plain PBEsol, on the same structure, the gap is 1.94 eV."]}, "run_times": {"this_calculation": ["Octopus, PBEsol ACBN0 self-consistent DFT+U ground state with a second run without U (5 atoms, 32 k-points, 34×42×24 real-space grid): 4.6 min on 16 vCPUs (AMD EPYC)."]}}